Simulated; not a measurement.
{"formula": "La3GeS6", "space_group": "Cmc2_1", "property": "Bader charges", "method": {"name": "r²SCAN+rVV10, with Bader's analysis of the density", "program": "our DFT code", "known_error": "In our tests on over 100 crystals, our DFT code's and VASP's mean charges of an element differed by 0.01 e in the median, and by about 0.3 e at most, in perchlorates, where our DFT code's match a calculation with all the electrons."}, "notes": ["Sites are numbered by element in the order of the structure's list, and are given only where an element's atoms differ by 0.05 e or more.", "A Bader charge is not an oxidation state: in a salt it's usually smaller, and in an alloy it also counts how the atoms share the space.", "Our own script averages the atoms' charges, and gives any maximum of the density on a bond between two like atoms of a non-metal or metalloid to those atoms.", "The remaining notes are on the crystal's structure and ground state.", "r²SCAN+rVV10 can choose the wrong magnetic order, or give one to a crystal that really has none."], "caution": "The crystal's structure or ground state is in some doubt; see the notes after the results.", "structure": {"cell": {"a": 11.094, "b": 13.845, "c": 6.865}, "sites": [["La", "4a", 0, 0.1036, 0], ["La", "8b", 0.1861, 0.3989, 0.0681], ["Ge", "4a", 0, 0.3072, 0.6152], ["S", "4a", 0, 0.2814, 0.2546], ["S", "4a", 0, 0.4636, 0.7649], ["S", "8b", 0.1608, 0.0218, 0.2846], ["S", "8b", 0.1613, 0.2394, 0.7775]], "relaxed_in": "r²SCAN+rVV10", "starting_structure": "a calculated one from the Alexandria database"}, "values": {"mean_charges_e": {"La": 1.93, "Ge": 1.09, "S": -1.15}, "charges_of_unlike_sites_e": {"S1": -1.09, "S2": -1.12, "S3": -1.25, "S4": -1.09}, "mean_basin_volumes_Å3": {"La": 21.3, "Ge": 17.5, "S": 30.4}}, "ground_state": {"method": "r²SCAN+rVV10", "program": "our DFT code", "energy_above_hull_meV_per_atom": 98, "magnetic_order": "antiferromagnetic"}, "notes_on_the_results": {"notes": ["The remaining notes are on the crystal's structure and ground state.", "In r²SCAN+rVV10, a gap as narrow as this crystal's is often half the real one, or less."]}, "run_times": {"this_property": ["Our DFT code, r²SCAN+rVV10 single point with Bader charges (20 atoms, 90 k-points, spin-polarised): 1.8 min on 16 vCPUs (AMD EPYC)."]}}